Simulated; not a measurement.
{"formula": "Rb2KCrBr6", "space_group": "P2_1/c", "property": "relaxed structure and formation energy", "method": {"name": "r²SCAN+U+rVV10 (U = 1 eV on Cr)", "program": "dft", "known_error": "On oxides and halides with a U in our tests, it missed measured formation enthalpies by 0.03 eV per atom and volumes by 2% on average. Its competing phases and elements may have used any of our builds. Put on one zero, their energies agreed within 0.13 meV per atom in nine of ten, but about one magnetic run in fifty ended in another state."}, "notes": ["A learned potential took the relaxation's first steps, and DFT finished it. No distortion of lower symmetry was looked for, except any that an order of spins or orbitals brings, so the crystal may be unstable against one.", "The hull is built from a list of measured and predicted phases of these elements, in the same method. Most of those were relaxed by a learned potential and then loosely by DFT, which in a few left the potential's cell as it was.", "The energies of the metals with a U, and of O₂, F₂ and Cl₂, each have a shift that is fitted to measured formation enthalpies.", "A label such as Br1 counts that element's sites, in the structure's order.", "The formation energy is relative to bcc Rb, bcc K, Cr's fitted energy and solid Br₂.", "Our list of phases has no other structure of this formula, so none was compared.", "In our tests on five chlorides and bromides, the gap in r²SCAN with a U was up to 1.5 eV too narrow.", "r²SCAN+U+rVV10 can choose the wrong magnetic order, or give one to a crystal that really has none."], "caution": "Some of these results are doubtful; see the notes after them.", "structure": {"cell": {"a": 7.571, "b": 7.95, "c": 13.378, "beta": 124.51}, "sites": [["Rb", "4e", 0.2764, 0.07, 0.753], ["K", "2a", 0, 0, 0], ["Cr", "2d", 0.5, 0, 0.5], ["Br", "4e", 0.201, 0.01, 0.2776], ["Br", "4e", 0.2615, 0.6695, 0.0384], ["Br", "4e", 0.3696, 0.2293, 0.0371]], "relaxed_in": "r²SCAN+U+rVV10 (U = 1 eV on Cr)", "before_relaxation": {"source": "a calculated one from the Alexandria database", "space_group": "P2_1/c", "cell": {"a": 7.855, "b": 8.092, "c": 13.653, "beta": 124.55}, "sites": [["Rb", "4e", 0.2705, 0.0639, 0.7532], ["K", "2a", 0, 0, 0], ["Cr", "2d", 0.5, 0, 0.5], ["Br", "4e", 0.2019, 0.0149, 0.2822], ["Br", "4e", 0.2769, 0.6722, 0.0418], ["Br", "4e", 0.3741, 0.236, 0.0417]]}}, "values": {"formation_energy_eV_per_atom": -1.596, "energy_above_hull_meV_per_atom": 25, "band_gap_eV": 2.34, "gap_is_direct": true, "least_direct_gap_eV": 2.34, "density_g_per_cm3": 3.71, "volume_Å3_per_atom": 33.18, "magnetic_order": "ferromagnetic", "kind_of_order_is_decided_in_this_method": false, "net_moment_μB_per_formula_unit": 3.0, "dimensions_of_bonding": 3, "is_polar": false, "nearest_neighbours_Å": {"Cr–Br": 2.52, "K–Br": 3.12, "Rb–Br": 3.39}, "neighbours": {"Rb": "9 Br at 3.39 to 4.25 Å [1 more Br at 4.68 Å]", "K": "6 Br (2 at 3.12, 2 at 3.13 and 2 at 3.15 Å) [KBr₆ octahedron]", "Cr": "6 Br (2 at 2.52 and 4 at 2.53 Å) [CrBr₆ octahedron]", "Br1": "1 Cr at 2.52 Å, 1 K at 3.12 Å and 3 Rb (1 at 3.43, 1 at 3.46 and 1 at 4.25 Å)", "Br2": "1 Cr at 2.53 Å, 1 K at 3.15 Å and 3 Rb (1 at 3.39, 1 at 3.64 and 1 at 3.80 Å)", "Br3": "1 Cr at 2.53 Å, 1 K at 3.13 Å and 3 Rb (1 at 3.49, 1 at 3.67 and 1 at 3.70 Å)"}, "lowest_mixture_of_other_formulas": [{"formula": "Rb3Cr2Br9", "space_group": "P6_3/mmc", "share_of_atoms": 0.7, "formation_energy_eV_per_atom": -1.465, "structure_is_by_analogy": true}, {"formula": "KBr", "space_group": "Fm-3m", "share_of_atoms": 0.2, "formation_energy_eV_per_atom": -1.979, "structure_is_from": "the Materials Project"}, {"formula": "RbBr", "space_group": "Pm-3m", "share_of_atoms": 0.1, "formation_energy_eV_per_atom": -1.985, "structure_is_from": "the Materials Project"}], "energy_above_that_mixture_meV_per_atom": 25}, "notes_on_the_results": {"notes": ["The RbBr in the mixture lies 3 meV per atom below its usual form, which is in space group Fm-3m (COD 9009737).", "The magnetic order is undecided, since the lowest states are too close to rank with confidence. The spins lie 7.6 Å or more apart and hardly couple, so they would be paramagnetic at all but the lowest temperatures.", "The gap depends on the order: in r²SCAN+U+rVV10 and on the same k-points, another state, with opposed spins and no net moment, has a gap that is 0.07 eV wider.", "Occupations of the d shells' natural orbitals, out of 1 for each spin, with U = 1 eV on Cr: Cr, majority 0.99 × 3, 0.41 × 2 and minority 0.25 × 2, 0.07 × 3.", "The band gap is direct, at the zone-boundary point k = (0.5, 0.5, −0.5). Both edges of the gap belong to the majority spin. Here k is in the reciprocal axes of the conventional cell."]}, "run_times": {"relaxation_and_ground_state": ["The learned potential PET-OMat, first guess at the structure, which DFT may not use (20 atoms): 10 s on 4 vCPUs (AMD EPYC).", "r²SCAN+U+rVV10 single point, 13 runs (spin-polarised): from 10 s (20 atoms, 18 k-points, light settings) to 86 s (40 atoms, 36 k-points) on 16 vCPUs, summing to 5.2 min.", "r²SCAN+U+rVV10 single point (20 atoms, 12 k-points, light settings): 18 s on 4 vCPUs (Intel Xeon).", "r²SCAN+U+rVV10 relaxation (20 atoms, 18 k-points, spin-polarised, 5 steps): 14 s on 16 vCPUs (AMD EPYC).", "r²SCAN+U+rVV10 single point with band energies, 2 runs (20 atoms, 72 k-points, spin-polarised): 78 s (bands at 68 k-points) and 96 s (bands at 53 k-points) on 16 vCPUs (Intel Xeon).", "Together these used 2.2 vCPU-hours."]}}